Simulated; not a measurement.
{"formula": "RbMnBr2F", "space_group": "P4/mmm", "property": "refractive index and optical absorption", "method": {"name": "r²SCAN+U+rVV10 by independent particles, moved to HSE06's gap, without excitons, local fields, phonons or spin–orbit coupling", "program": "dft", "known_error": "We have no test on magnets, and in our tests on 54 other crystals with direct gaps over 1.2 eV, it missed the refractive index measured below the gap by 3% on average."}, "notes": ["In a magnet one shift for all transitions is crude, and those within an ion's own shell, which colour many such crystals, are missing.", "The onsets share the error of HSE06's gap. We have no test on such salts of divalent manganese, and in our tests on ten ionic halides without moments, to which it gave 4 to 6 eV, HSE06 was 1.1 to 2.6 eV narrower than the measured band gap.", "The remaining notes are on the crystal's structure and ground state.", "In our tests on five chlorides and bromides, the gap in r²SCAN with a U was up to 1.5 eV too narrow. We have tested no fluoride, whose gap may be several eV too narrow.", "r²SCAN+U+rVV10 can choose the wrong magnetic order, or give one to a crystal that really has none."], "values": {"refractive_index_at_long_wavelengths": 1.78, "electronic_permittivity": 3.16, "refractive_index_at_589_nm": 1.81, "refractive_index_at_589_nm_by_polarisation": {"across c": 1.85, "along c": 1.72}, "birefringence_at_long_wavelengths": 0.122, "birefringence_at_589_nm": 0.137, "abbe_number": 34, "onset_of_direct_absorption_at_1_per_μm_eV": 5.28, "onset_above_band_gap_eV": 0.25, "onset_of_direct_absorption_at_10_per_μm_eV": 5.62, "direct_absorption_at_589_nm_per_μm": 0, "efficiency_of_an_ideal_solar_cell_0.5_μm_thick_by_direct_absorption_percent": 0.0}, "structure": {"cell": {"a": 5.514, "c": 4.084}, "sites": [["Rb", "1a", 0, 0, 0], ["Mn", "1d", 0.5, 0.5, 0.5], ["Br", "2e", 0, 0.5, 0.5], ["F", "1c", 0.5, 0.5, 0]], "relaxed_in": "r²SCAN+U+rVV10 (U = 1.7 eV on Mn)", "starting_structure": "a calculated one from the Alexandria database"}, "ground_state": {"method": "r²SCAN+U+rVV10", "program": "dft", "energy_above_hull_meV_per_atom": 25, "magnetic_order": "antiferromagnetic"}, "notes_on_the_results": {"notes": ["Every transition is moved up by 0.65 eV, which makes the least direct gap 5.08 eV, as in HSE06. The band gap in HSE06 is 5.04 eV, and without phonons nothing is absorbed between the two.", "The transition across r²SCAN+U+rVV10's least direct gap is forbidden or nearly so: its Kane energy 2|p|²/m is under 0.01 eV. The first transition at that point whose mean Kane energy is 1 eV or more lies 0.33 eV higher.", "Some polarisation reaches 1 per μm at 5.24 eV, and at 5.43 eV all of them do, a spread of 0.20 eV. By axis, it is first reached at 5.24 eV across c and 5.43 eV along c.", "Up to 12 eV, the mean ε₂, smoothed by 0.1 eV, has peaks of 3.3 at 6.2 eV and 4.3 at 9.9 eV."]}, "run_times": {"this_property": ["HSE06 single point with band energies (10 atoms, 3×3×3 k-mesh, bands at 5 k-points, spin-polarised): 23 s on 16 vCPUs (Intel Xeon).", "r²SCAN+U+rVV10 single point with independent-particle optics (10 atoms, 192 k-points, 48-point k-mesh for the optics, 101 bands, k·p interpolation between the k-points, spin-polarised): 3.0 min on 4 vCPUs (Intel Xeon).", "r²SCAN+U+rVV10 single point with independent-particle optics (10 atoms, 192 k-points, 1 k-point for the optics, 34 empty bands, spin-polarised): 89 s on 4 vCPUs (Intel Xeon).", "Together these used 24 vCPU-minutes."]}}